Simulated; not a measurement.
{"title": "Selective deposition: binding and first reactions of HfI₄ [hafnium tetraiodide] on amorphous SiO₂ with 4.1 OH per nm²", "notation": "A star marks what is bound to the surface.", "series": [{"series": "Selective deposition: HfI₄ [hafnium tetraiodide] on each surface", "what_changes": "the surface"}, {"series": "Selective deposition: each precursor on amorphous SiO₂ with 4.1 OH per nm²", "what_changes": "the precursor"}], "method": {"slab": "The slab was cut from a glass that the learned potential PET-MAD-S 1.6 quenched from the melt, and that r²SCAN+rVV10 relaxed to zero stress. Its lower part is held, and the cut bonds there are capped with H or OH. That potential chose which silanols to condense, and annealed the top, and r²SCAN+rVV10 then chose among several forms. For this record DFT relaxed all but the 34 held atoms of the slab's 101 (Si₂₉H₁₂O₆₀), in a periodic cell of 12.05 by 12.04 Å at 91° (1.45 nm²) that is 30 Å high.", "dft": "Plane-wave PAW DFT, with a cutoff of 540 eV (around which the plane waves fade out), the Γ point alone, Gaussian smearing of 0.01 eV and a dipole correction. Each gas is one molecule in a box, at the same cutoff. Structures were converged on r²SCAN+rVV10's own forces, to 0.03 eV/Å unless a doubt says otherwise, by our optimiser, in which a learned potential only chooses the next point. Each energy is then a single point with a search for lower electronic states, magnetic ones included. The values in HSE06-D3(BJ), optB88-vdW, rev-vdW-DF2 and ωB97M-V are such single points on r²SCAN+rVV10's structures, and not those methods' own minima or saddles.", "search_for_poses": "Poses of the whole molecule were proposed by the learned potential PET-MAD-S 1.6.0 and another learned potential, from 208 starts and by brief heating. DFT relaxed 6 of the lowest. The bound state is the lowest that stayed whole, of those and of the reactions' own starts, and a lower one may exist.", "search_for_reactions": "The sorts of reaction were chosen by rule, from the molecule's groups and the face's sites. Each was searched with the potential PET-MAD (PET-MAD-S 1.6, learned from r²SCAN without spin), with D3(BJ) added, from many docked starts at a few sites of each kind and from the lowest poses, by climbing from half-made bonds and by driving them. A second search with a learned potential proposed further paths. DFT followed the likeliest paths of the likeliest sorts, going by their tops and by how firmly their products are held. A product is its own path's, and a lower one may lie at another site. A saddle has a negative curvature in DFT, and was followed down on both sides. No barrier was searched for between the gas, the bound state and a path's own start. A lower path, or another reaction altogether, may exist.", "warnings": "The optimiser's points go through the program's interface for dynamics, which can warn of a trajectory's energy whenever the search jumps to an unrelated structure. A real change of electronic state at a given structure shows against its single point, and is then listed as a doubt.", "states": "All of these are r²SCAN+rVV10's, unless a key names another method. An atom's number is its place in the cell, and a bonded neighbour is any atom within about 1.3 times the sum of the covalent radii, which at a saddle can be a mere contact. Energies count from the surface before the step, with any arriving gas far away. An imaginary wavenumber is from DFT's curvature along a direction that the optimiser's model gave, so its size is a lower limit. A slab's gap and edges are those of the whole thin slab at its k-points, surface states and underside included, so they aren't the material's own. Where a molecule has no bound empty level, its LUMO is a state of its box. The dipole is the whole cell's, and is positive where its positive end is on top. Lists of vibrations hold the other atoms still, and so can give a smaller imaginary one. Positions are those of the molecule and the atoms that hold it, with the vacuum along +z."}, "known_errors": ["This method's transition states missed our check against measurements: r²SCAN+rVV10 put 18 of 19, mostly of small molecules on silicon and metals, lower against the gas than experiments do, and was off by 0.38 eV on average (76% of their mean size, or 3.7 decades in a rate at 250 °C), and rev-vdW-DF2 by 0.30 eV (59%). A second check judged r²SCAN+rVV10's mean errors by pass marks that we fixed beforehand. Its measurements are mostly of small molecules, and its desorptions mostly of weakly bound ones, near 200 K. The 55 free-energy barriers to desorption from metals were 22% off, mostly too high, which passes, but is no better than guessing one value for all (rev-vdW-DF2 was 30% off, mostly too low, and misses). Without Au and Ag r²SCAN+rVV10's error is 32%, which would miss. The 31 on bare oxides and graphite were 18% off, which passes (rev-vdW-DF2 was 29% off, and misses). The 20 prefactors of desorption were 1.5 decades off, mostly too high, which only just passes, but is no better than guessing one value for all. The 16 free-energy barriers to a first reaction on metals were 26% off, mostly too low, which misses (rev-vdW-DF2 was 26% off, mostly too low, and misses). The 14 free-energy barriers to a layer's decomposition on metals were 51% off, mostly too high, which misses, and is no better than guessing one value for all (rev-vdW-DF2 was 50% off, and misses). The worst was four times too high, in a perfect layer that left its fragments no free site, and 3 more layers gave no value. The 10 chances that a precursor reacts at a collision were 4.2 decades off, too high in 8, which misses, and is no better than guessing one value for all (rev-vdW-DF2 was 4.0 decades off, too high in 8, and misses). About half of those references are our estimates from the dose that saturates a face, whereas the calculation is for its best site. The 12 chances that H₂ or CH₄ reacts at a collision with a metal were 1.6 decades off, too high in 12, which passes (rev-vdW-DF2 was 1.0 decades off, too high in 10, and passes). The 43 full layers' densities were 27% off, which misses. On metals the outcome was right for 42 of 43 molecules that react on heating, and 18 of 27 that leave whole, which misses. Another 5 of its slowest cases hadn't ended. No rate was checked for a precursor of Mo, Ru or Hf, on a native oxide, or for any precursor on a layer.", "In r²SCAN+rVV10, 39 bound states moved by 0.02 eV on average (1% of the binding), and by 0.2 eV at most. The tops of 34 fastest reactions moved by 0.11 eV (11% of the barrier): four were lower by 0.1 to 0.5 eV, and three were higher, the worst by 0.8 and 1.2 eV. Once a slower reaction's top fell by 0.5 eV, which made it the fastest. Both searches share their potentials and their rules for sites, so they can miss the same path.", "Outside the rates, energies are electronic ones, extrapolated to no smearing, with no zero-point, thermal or entropy terms and no spin–orbit coupling. They hold for this slab and coverage, and the slab's size wasn't varied for this case.", "The face is one ideal slab, without steps, defects or impurities other than any that its description names, and it carries one such molecule in each cell.", "These are calculated steps on ideal slabs, and no forecast of whether or where a film grows, even where the methods agree. A rule that we built on such steps called 22 of 50 published cases of selective deposition rightly (44%), where always saying “no selectivity” gets 25.", "The SiO₂ slab isn't in its lowest form. The values here count from the slab as it was prepared, unless they say otherwise."], "doubts": ["This is one patch of 1.5 nm² of one glass, whose sites differ from each other and from other patches'. It has strained small rings, and hollows about 5 Å deep."], "binding": {"reference": "The binding counts from another form of the surface, 0.02 eV below the prepared one in r²SCAN+rVV10, which was met in this search, so that the surface's own rearrangement isn't taken for binding. “The surface alone” below is that form, whose levels and dipole can differ from the prepared one's.", "value": {"quantity": "adsorption energy, which is negative where it binds. With its sign turned it's the barrier to desorption, if none lies in the way of adsorption", "eV": {"r²SCAN+rVV10": -1.35, "HSE06-D3(BJ)": -1.64, "optB88-vdW": -1.35, "rev-vdW-DF2": -1.09, "ωB97M-V": -1.52}, "agreement": "The slab's 5 methods with dispersion agree on the sign, and span 0.55 eV, or 41% of r²SCAN+rVV10's value."}, "relaxed_poses_above_the_lowest_in_r²SCAN+rVV10_eV": "0.00, 0.00, 0.04, 0.09, 0.38, 0.43. These are the relaxations' own energies, before any search for a lower magnetic state.", "held_by": "2 bonds between its Hf and the face's O and 1 hydrogen bond between its I and the face's H", "shortest_distances_Å": {"its Hf to the face's O": 2.27, "its I to the face's H": 2.64}, "its_most_stretched_bond": "Hf–I, by 6%", "states": {"the surface alone": {"bonded_neighbours_Å": {"O94": "H95 0.97, Si72 1.61", "O96": "H97 0.97, Si72 1.61"}, "bader_charges_e": {"O94": -1.47, "O96": -1.5}, "gap_eV": {"r²SCAN+rVV10": 6.18, "HSE06-D3(BJ)": 7.31}, "band_edges_from_the_vacuum_eV": {"r²SCAN+rVV10": {"highest_filled": -7.92, "lowest_empty": -1.74}, "HSE06-D3(BJ)": {"highest_filled": -8.86, "lowest_empty": -1.55}}, "dipole_e_Å": -0.35}, "the free molecule": {"bonded_neighbours_Å": {"Hf102": "I105 2.66, I104 2.66, I106 2.66, I103 2.66"}, "bader_charges_e": {"Hf102": 2.0}, "homo_lumo_gap_eV": {"r²SCAN+rVV10": 3.94, "HSE06-D3(BJ)": 4.58}}, "the bound molecule": {"bonded_neighbours_Å": {"O94": "H95 0.99, Si72 1.65, Hf102 2.27", "O96": "H97 1.00, Si72 1.63, Hf102 2.30", "Hf102": "O94 2.27, O96 2.30, I104 2.69, I103 2.75, I105 2.81, I106 2.82"}, "bader_charges_e": {"O94": -1.5, "O96": -1.52, "Hf102": 2.23, "sum over the atoms from the gas": -0.02}, "gap_eV": {"r²SCAN+rVV10": 3.28, "HSE06-D3(BJ)": 3.96}, "dipole_e_Å": -1.08}}, "vibrations": {"method": "r²SCAN+rVV10, harmonic, with imaginary wavenumbers written as negative", "moving_atoms": "H2HfI4O2Si", "zero_point_energy_less_the_reactants_eV": 0.01, "wavenumbers_per_cm": [3260, 2982, 1136, 1113, 952, 881, 762, 704, 694, 546, 409, 393, 296, 272, 218, 195, 174, 168, 133, 92, 71, 66, 60, 49, 48, 45, 31, 24, 18, 11]}, "positions_Å": "Si72 8.25 6.54 14.68; O94 7.19 7.63 15.32; H95 7.15 8.61 15.17; O96 7.94 5.41 15.80; H97 7.85 4.41 15.74; Hf102 6.41 6.49 17.12; I103 6.11 4.36 18.85; I104 4.80 8.48 17.96; I105 8.75 7.41 18.37; I106 4.61 5.37 15.26"}, "reactions": [{"sort": "exchange of its I with the face's O–H", "equation": "O–H* + HfI₄ → O–HfI₃* + HI", "reacting_bonds": {"where_the_path's_search_began": "at an OH bonded to one Si, with that group's own hydrogen", "bonds_to_form": ["H99–I105", "Hf102–O98"], "bonds_to_break": ["O98–H99"], "bonds_free_to_break_or_stay": ["Hf102–I105"]}, "outcome": "One saddle was found on the path. The product has a lower form, which DFT relaxed from another start, and the way to it wasn't calculated.", "reference": "Its energies count from the prepared surface, unlike the binding's. A barrier from the bound molecule, and the rates, take each state from its own form of the surface, and the plain difference of the two states' energies is 0.02 eV larger.", "values": [{"quantity": "barrier, from the bound molecule to the highest saddle", "eV": {"r²SCAN+rVV10": 0.54, "HSE06-D3(BJ)": 0.7, "optB88-vdW": 0.49, "rev-vdW-DF2": 0.51, "ωB97M-V": 0.7}, "agreement": "The slab's 5 methods with dispersion span 0.21 eV, or 39% of r²SCAN+rVV10's value."}, {"quantity": "energy of the highest saddle, from the reactants apart", "eV": {"r²SCAN+rVV10": -0.81, "HSE06-D3(BJ)": -0.94, "optB88-vdW": -0.86, "rev-vdW-DF2": -0.58, "ωB97M-V": -0.83}, "agreement": "The slab's 5 methods with dispersion agree on the sign, and span 0.36 eV, or 44% of r²SCAN+rVV10's value."}, {"quantity": "reaction energy with all the products on the surface, from the reactants apart", "eV": {"r²SCAN+rVV10": -0.9, "HSE06-D3(BJ)": -1.08, "optB88-vdW": -1.01, "rev-vdW-DF2": -0.7, "ωB97M-V": -1.09}, "agreement": "The slab's 5 methods with dispersion agree on the sign, and span 0.39 eV, or 43% of r²SCAN+rVV10's value."}, {"quantity": "reaction energy with the by-product in the gas, from the reactants apart", "eV": {"r²SCAN+rVV10": -0.58, "HSE06-D3(BJ)": -0.67, "optB88-vdW": -0.64, "rev-vdW-DF2": -0.41, "ωB97M-V": -0.8}, "agreement": "The slab's 5 methods with dispersion agree on the sign, and span 0.39 eV, or 67% of r²SCAN+rVV10's value."}, {"quantity": "the same, with the product in its settled form", "eV": {"r²SCAN+rVV10": -0.7, "HSE06-D3(BJ)": -0.79, "optB88-vdW": -0.75, "rev-vdW-DF2": -0.58, "ωB97M-V": -0.87}, "agreement": "The slab's 5 methods with dispersion agree on the sign, and span 0.29 eV, or 41% of r²SCAN+rVV10's value."}, {"quantity": "desorption energy of the by-product, which includes the surface's relaxation afterwards, with no barrier searched for", "eV": {"r²SCAN+rVV10": 0.32, "HSE06-D3(BJ)": 0.41, "optB88-vdW": 0.37, "rev-vdW-DF2": 0.29, "ωB97M-V": 0.3}, "agreement": "The slab's 5 methods with dispersion agree on the sign, and span 0.12 eV, or 38% of r²SCAN+rVV10's value."}], "states": [{"state": "the path's start", "is": "a minimum", "energy_eV": -1.23, "lengths_Å": {"H99–I105": 2.47, "Hf102–O98": 2.25, "O98–H99": 0.98, "Hf102–I105": 2.94}, "bonded_neighbours_Å": {"O98": "H99 0.98, Si74 1.66, Hf102 2.25", "H99": "O98 0.98", "Hf102": "O98 2.25, O94 2.32, I104 2.69, I106 2.73, I103 2.75, I105 2.94", "I105": "Hf102 2.94"}, "bader_charges_e": {"O98": -1.47, "H99": 0.62, "Hf102": 2.24, "I105": -0.62, "sum over the atoms from the gas": 0.03}, "gap_eV": {"r²SCAN+rVV10": 3.33, "HSE06-D3(BJ)": 4.0}, "dipole_e_Å": -0.94, "other_bonds_since_the_reactants": "O94–Hf102 formed"}, {"state": "the saddle", "is": "a saddle", "energy_eV": -0.81, "lengths_Å": {"H99–I105": 1.8, "Hf102–O98": 2.02, "O98–H99": 1.35, "Hf102–I105": 4.04}, "angles_deg": {"O98–H99–I105": 171, "Hf102–I105–H99": 33, "H99–O98–Hf102": 106, "I105–Hf102–O98": 50}, "imaginary_wavenumber_per_cm": 390, "bonded_neighbours_Å": {"O98": "Si74 1.64, Hf102 2.02", "H99": "I105 1.80", "Hf102": "O98 2.02, O94 2.29, I103 2.66, I104 2.69, I106 2.76", "I105": "H99 1.80"}, "bader_charges_e": {"O98": -1.45, "H99": 0.32, "Hf102": 2.27, "I105": -0.38}, "gap_eV": {"r²SCAN+rVV10": 3.63, "HSE06-D3(BJ)": 4.33}, "dipole_e_Å": -0.78, "other_bonds_since_the_reactants": "O94–Hf102 formed"}, {"state": "the path's end", "is": "a minimum", "energy_eV": -0.9, "lengths_Å": {"H99–I105": 1.63, "Hf102–O98": 1.94, "O98–H99": 2.03, "Hf102–I105": 4.58}, "bonded_neighbours_Å": {"O98": "Si74 1.62, Hf102 1.94", "H99": "I105 1.63", "Hf102": "O98 1.94, O94 2.34, I103 2.68, I104 2.70, I106 2.75", "I105": "H99 1.63"}, "bader_charges_e": {"O98": -1.47, "H99": 0.02, "Hf102": 2.28, "I105": 0.0}, "gap_eV": {"r²SCAN+rVV10": 3.67, "HSE06-D3(BJ)": 4.35}, "dipole_e_Å": -0.56, "other_bonds_since_the_reactants": "O94–Hf102 formed"}, {"state": "the surface after the step", "is": "a minimum", "lengths_Å": {"Hf102–O98": 1.91}, "bonded_neighbours_Å": {"O98": "Si74 1.61, Hf102 1.91", "Hf102": "O98 1.91, O94 2.36, I104 2.70, I103 2.72, I106 2.74"}, "bader_charges_e": {"O98": -1.47, "Hf102": 2.29}, "gap_eV": {"r²SCAN+rVV10": 3.68, "HSE06-D3(BJ)": 4.36}, "band_edges_from_the_vacuum_eV": {"r²SCAN+rVV10": {"highest_filled": -6.76, "lowest_empty": -3.08}, "HSE06-D3(BJ)": {"highest_filled": -7.15, "lowest_empty": -2.79}}, "dipole_e_Å": -0.69, "other_bonds_since_the_reactants": "O94–Hf102 formed"}, {"state": "the leaving gas", "is": "a molecule of HI", "lengths_Å": {"H99–I105": 1.61}, "bonded_neighbours_Å": {"H99": "I105 1.61", "I105": "H99 1.61"}, "bader_charges_e": {"H99": -0.06, "I105": 0.06}, "homo_lumo_gap_eV": {"r²SCAN+rVV10": 5.62, "HSE06-D3(BJ)": 6.2}}, {"state": "the settled product", "bonded_neighbours_Å": {"O98": "Si74 1.59, Hf102 1.93", "Hf102": "O98 1.93, O96 2.28, I106 2.70, I104 2.71, I103 2.76"}, "bader_charges_e": {"O98": -1.48, "Hf102": 2.31}, "gap_eV": {"r²SCAN+rVV10": 3.69, "HSE06-D3(BJ)": 4.36}, "dipole_e_Å": -1.03}], "vibrations_at_its_top": {"method": "r²SCAN+rVV10, harmonic, with imaginary wavenumbers written as negative", "moving_atoms": "H2HfI4O2", "zero_point_energy_less_the_reactants_eV": -0.18, "wavenumbers_per_cm": [3556, 1052, 1000, 796, 746, 720, 675, 449, 363, 296, 226, 218, 198, 191, 130, 104, 75, 61, 54, 47, 41, 38, 32, 25, 12, 9, -320]}, "positions_Å": {"the saddle": "Si74 7.39 1.93 14.80; O94 7.43 5.66 15.64; O98 7.30 2.96 16.08; H99 8.40 3.02 16.86; Hf102 6.01 4.31 16.83; I103 4.03 4.46 15.06; I104 5.07 2.66 18.73; I105 9.73 3.31 18.05; I106 6.05 6.60 18.36", "the surface after the step": "Si74 7.35 1.98 14.82; O94 7.43 5.76 15.66; O98 7.17 2.99 16.05; Hf102 6.09 4.29 16.95; I103 4.08 5.33 15.45; I104 4.65 2.59 18.47; I106 7.18 5.83 18.95"}}], "rates": {"about": "Rates are by transition-state theory, from each named method's energies on r²SCAN+rVV10's structures, with a value for each temperature. The spread is the range of the methods' logarithms. rev-vdW-DF2 and optB88-vdW are close kin, so their agreement shows little. Gases are ideal, with their translation, rigid rotation, symmetry number and spin. Calculated vibrations are r²SCAN+rVV10's harmonic ones, of the whole molecule and of the surface's light atoms that it engages. A small imaginary one counts as real, and any under 50 cm⁻¹ is raised to that. Every site is taken to cover 0.2 nm², to match the calculated one, to ignore its neighbours and to trap each molecule that strikes it while it's empty. Desorption follows from that by detailed balance. “At once” marks a constant over kT/h, about 10¹³ s⁻¹, where this theory fails and no spread is given. A reaction's rate is how fast an unreacted site is converted for good, if that were its only reaction. A product can fall back until its by-product leaves, or until a further step uses it up, which is assumed to take a second. Only the time that a site spends unreacted is counted, so a rate can exceed that step's. The rate includes the wait for a molecule, so it can't exceed the collisions, and methods that all reach that limit may still differ on the barrier. Tunnelling, other conformers and a weakly bound molecule's free gliding are left out, so the spread isn't the whole error. These are single steps on an ideal face, and not rates of growth.", "celsius": [150, 250, 350, 450], "gas_pressure_Pa": 10, "log10_collisions_with_a_site_per_second": [4.0, 3.9, 3.9, 3.9], "the_whole_molecule": {"vibrations": "calculated", "entropy_of_adsorption_J_per_mol_K_at_250_C_and_1_bar": -208, "desorption": {"log10_prefactor_per_second_at_250_C": 18.6, "arrhenius_activation_energy_eV_at_250_C": {"r²SCAN+rVV10": 1.27, "rev-vdW-DF2": 1.01, "optB88-vdW": 1.27, "HSE06-D3(BJ)": 1.56, "ωB97M-V": 1.44}, "log10_rate_constant_per_second": {"r²SCAN+rVV10": [3.4, 6.3, 8.3, 9.7], "rev-vdW-DF2": [6.5, 8.8, 10.4, 11.5], "optB88-vdW": [3.4, 6.3, 8.3, 9.7], "HSE06-D3(BJ)": [0.0, 3.5, 5.9, 7.7], "ωB97M-V": [1.4, 4.7, 6.9, 8.5], "spread": [6.5, 5.3, 4.5, 3.8]}}, "log10_share_of_sites_taken_if_it_did_not_react": {"r²SCAN+rVV10": [-0.1, -2.4, -4.4, -5.8], "rev-vdW-DF2": [-2.5, -4.9, -6.5, -7.6], "optB88-vdW": [-0.1, -2.4, -4.4, -5.8], "HSE06-D3(BJ)": [0.0, -0.1, -2.0, -3.8], "ωB97M-V": [0.0, -0.8, -3.0, -4.6], "spread": [2.5, 4.8, 4.5, 3.8]}}, "reactions": [{"equation": "O–H* + HfI₄ → O–HfI₃* + HI", "vibrations": "calculated", "over_its_transition_state_from_the_bound_molecule": {"log10_prefactor_per_second_at_250_C": 13.8, "arrhenius_activation_energy_eV_at_250_C": {"r²SCAN+rVV10": 0.41, "rev-vdW-DF2": 0.38, "optB88-vdW": 0.36, "HSE06-D3(BJ)": 0.57, "ωB97M-V": 0.56}, "log10_rate_constant_per_second": {"r²SCAN+rVV10": [8.8, 9.8, 10.4, 10.9], "rev-vdW-DF2": [9.3, 10.1, 10.7, 11.1], "optB88-vdW": [9.5, 10.3, 10.9, 11.3], "HSE06-D3(BJ)": [7.0, 8.2, 9.1, 9.8], "ωB97M-V": [7.0, 8.3, 9.2, 9.8], "spread": [2.5, 2.1, 1.8, 1.5]}}, "log10_reverse_rate_constant_per_second": {"r²SCAN+rVV10": [11.6, 11.7, 11.7, 11.8], "rev-vdW-DF2": [11.3, 11.4, 11.5, 11.6], "optB88-vdW": [11.0, 11.2, 11.3, 11.4], "HSE06-D3(BJ)": [11.0, 11.2, 11.4, 11.5], "ωB97M-V": [9.5, 10.0, 10.4, 10.6], "spread": [2.1, 1.7, 1.3, 1.2]}, "desorption_of_its_by_product": {"log10_prefactor_per_second_at_250_C": 15.2, "arrhenius_activation_energy_eV_at_250_C": {"r²SCAN+rVV10": 0.24, "optB88-vdW": 0.29, "HSE06-D3(BJ)": 0.33}, "log10_rate_constant_per_second": {"r²SCAN+rVV10": [12.3, 12.8, "at once", "at once"], "rev-vdW-DF2": [12.7, "at once", "at once", "at once"], "optB88-vdW": [11.7, 12.4, 12.8, 13.1], "HSE06-D3(BJ)": [11.2, 12.0, 12.5, 12.8], "ωB97M-V": [12.6, "at once", "at once", "at once"], "spread": [1.5, null, null, null]}}, "log10_chance_that_a_colliding_molecule_reacts_before_it_leaves": {"r²SCAN+rVV10": [0.0, 0.0, 0.0, 0.0], "rev-vdW-DF2": [0.0, 0.0, -0.2, -0.5], "optB88-vdW": [0.0, 0.0, 0.0, 0.0], "HSE06-D3(BJ)": [0.0, 0.0, 0.0, 0.0], "ωB97M-V": [0.0, 0.0, 0.0, 0.0], "spread": [0.0, 0.0, 0.2, 0.5]}, "log10_rate_per_site_per_second": {"r²SCAN+rVV10": [4.0, 3.9, 3.9, 3.8], "rev-vdW-DF2": [4.0, 3.9, 3.7, 3.4], "optB88-vdW": [4.0, 3.9, 3.9, 3.9], "HSE06-D3(BJ)": [4.0, 3.9, 3.9, 3.9], "ωB97M-V": [4.0, 3.9, 3.9, 3.9], "spread": [0.0, 0.0, 0.2, 0.5]}}]}, "run_times": ["placing of the adsorbate's starts, by geometry alone: 2 s on 4 vCPUs (Intel Xeon).", "relaxations with a learned potential, and not DFT, 2 runs (106 atoms): 3 to 36 s each on one shared H100.", "anneals by molecular dynamics, and relaxations with a learned potential, and not DFT, 2 runs (104 to 106 atoms): 29 to 73 s each on one shared H100.", "search for poses with the learned potential PET-MAD-S 1.6.0 and D3 (106 atoms): 1,039 s on 16 vCPUs (AMD EPYC).", "r²SCAN+rVV10 relaxation, with the learned potential PET-MAD choosing the steps, 13 runs (101 to 106 atoms): 36 to 91 s each on 16 vCPUs (AMD EPYC).", "r²SCAN+rVV10 single point, with a search for lower electronic states, 12 runs (101 to 106 atoms): 39 to 96 s each on 16 vCPUs (AMD EPYC).", "r²SCAN+rVV10 relaxation of a molecule in the DFT code, with the learned potential PET-MAD choosing the steps, 2 runs (2 to 5 atoms): 16 to 18 s each on 8 vCPUs (AMD EPYC).", "r²SCAN+rVV10 single point of a molecule in the DFT code, with a search for lower electronic states, 2 runs (2 to 5 atoms): 16 to 34 s each on 8 vCPUs (AMD EPYC).", "search for the step's paths with the learned potential PET-MAD and D3(BJ) (106 atoms): 3,759 s on 16 vCPUs (AMD EPYC).", "first guesses at the step's saddles with the learned potential PET-MAD and D3(BJ) (106 atoms): 250 s on 16 vCPUs (Intel Xeon).", "searches for saddles and their ends with a learned potential, and not DFT, 3 runs (106 atoms): 23 to 184 s each on one shared H100.", "turning groups about their bonds, with no energies: 2 s on 4 vCPUs (AMD EPYC).", "checks of the proposed structures with the learned potential PET-MAD and D3(BJ) (106 atoms): 479 s on 8 vCPUs (AMD EPYC).", "r²SCAN+rVV10 search for saddles and their ends in the DFT code, with the learned potential PET-MAD choosing the steps (106 atoms): 858 s on 16 vCPUs (AMD EPYC).", "rev-vdW-DF2 single point of a molecule in the DFT code, with a search for lower electronic states, 2 runs (2 to 5 atoms): 20 to 33 s each on 8 vCPUs (AMD EPYC, Intel Xeon).", "optB88-vdW single point of a molecule in the DFT code, with a search for lower electronic states, 2 runs (2 to 5 atoms): 33 to 61 s each on 8 vCPUs (Intel Xeon).", "HSE06-D3(BJ) single point of a molecule in the DFT code, with a search for lower electronic states (5 atoms): 12 s on one H200.", "ωB97M-V single point of a molecule in the DFT code, with a search for lower electronic states (5 atoms): 14 s on one H200.", "HSE06-D3(BJ) single point of a molecule in the DFT code, with a search for lower electronic states (2 atoms): 14 s on 8 vCPUs (AMD EPYC).", "ωB97M-V single point of a molecule in the DFT code, with a search for lower electronic states (2 atoms): 111 s on 8 vCPUs (Intel Xeon).", "rev-vdW-DF2 single point, with a search for lower electronic states, 4 runs (101 to 106 atoms): 30 to 63 s each on 16 vCPUs (AMD EPYC, Intel Xeon).", "optB88-vdW single point, with a search for lower electronic states, 4 runs (101 to 106 atoms): 28 to 180 s each on 16 vCPUs (AMD EPYC, Intel Xeon).", "HSE06-D3(BJ) single point, with a search for lower electronic states, 3 runs (101 to 106 atoms): 12 to 17 s each on one H200.", "ωB97M-V single point, with a search for lower electronic states, 3 runs (101 to 106 atoms): 24 to 32 s each on one H200.", "rev-vdW-DF2 single points on 4 structures in the DFT code, with a search for lower electronic states (106 atoms): 158 s on 16 vCPUs (AMD EPYC).", "optB88-vdW single points on 4 structures in the DFT code, with a search for lower electronic states (106 atoms): 188 s on 16 vCPUs (AMD EPYC).", "HSE06-D3(BJ) single points on 4 structures in the DFT code, with a search for lower electronic states (106 atoms): 66 s on one H200.", "ωB97M-V single points on 4 structures in the DFT code, with a search for lower electronic states (106 atoms): 118 s on one H200.", "r²SCAN+rVV10 force constants by finite differences in the DFT code, 7 runs (101 to 106 atoms): 192 to 655 s each on 16 vCPUs (AMD EPYC).", "r²SCAN+rVV10 force constants by finite differences in the DFT code, 2 runs (2 to 5 atoms): 32 to 134 s each on 8 vCPUs (AMD EPYC).", "HSE06-D3(BJ) single point, with a search for lower electronic states (104 atoms): 182 s on 16 vCPUs (AMD EPYC).", "ωB97M-V single point, with a search for lower electronic states (104 atoms): 1,446 s on 16 vCPUs (Intel Xeon)."]}